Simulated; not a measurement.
{"reaction": "[Ru(H₂O)₆]³⁺ + C₅H₇O₂⁻ ⇌ [Ru(C₅H₇O₂)(H₂O)₄]²⁺ + 2 H₂O", "what": "Binding of C₅H₇O₂⁻, to give Ru(III) with 1 × acetylacetonate, at a net charge of +2", "ligand": {"name": "acetylacetonate", "as_a_neutral_molecule": "C₅H₈O₂", "SMILES_without_its_movable_protons,_and_with_its_donors_numbered": "CC(=[O:1])[CH-:3]C(C)=[O:2]"}, "about": "An equilibrium in water at 25 °C and infinite dilution, of the sort that decides what wet etches, cleans and polishes dissolve and keep in solution. A complex here has one central atom, and is given in its lowest form found, with whatever number of bound waters that has. Ions and ligands are crossed to fill series, so many of these species would really precipitate, polymerise or react further, or form too slowly to be seen, and none of that is considered.", "series": ["Binding of C₅H₇O₂⁻, to give M(III) with 1 × acetylacetonate, at a net charge of +2", "Binding of L, with a charge of −1, to give Ru(III) with 1 × L, at a net charge of +2", "Binding of C₅H₇O₂⁻, to give Ru(III) with n × acetylacetonate, at a net charge of +3 − n"], "method": {"solvent": "There are two models of the water, both inside a continuum. The fuller one gives each solute 12 explicit outer waters, beyond any that are bound to its centre. The other has no outer waters. The continuum has no hydrogen bonds, and hydrates small or highly charged ions too weakly, so without outer waters a reaction that neutralises charge is often too favourable by many powers of ten.", "structures": "The learned potential OrbMol-v2, with a cheap continuum and corrections from DFT, searched the number of bound waters, the donors, the protons' places, the shape and the conformation. The lowest forms were then relaxed in B3LYP-D4 by PySCF, in C-PCM water with SMD's radii, with def2-SVP on H to F, def2-TZVP on heavier atoms (less the main groups' f functions), and diffuse functions on N, chalcogens and halogens. They were ranked by their free energy in ωB97M-V, the main method, less 8 kJ/mol for each bound water, which is our estimate of its gain from outer waters. The lowest was given outer waters, as were any close second and any likely form with one or two more bound waters, which may last only among outer ones. The lowest of those was then taken, by that method and the potential's vibrations, or by DFT's own where those were in doubt. It's used in every method. The model with no outer waters uses the form from which that cluster was begun, which needn't be its own lowest. Except under its clusters, a species is described below as it is with no outer waters.", "outer_waters": "The learned potential searched about 250 arrangements of the outer waters on that form, and B3LYP-D4 relaxed the whole of the likeliest cluster in which the solute keeps its protons and ligands. Its vibrations are from one-sided differences of DFT's forces, less the potential's estimate of their anharmonic error. A solute X has the chemical potential of X(H₂O)₁₂, less that of (H₂O)₁₂ at a twelfth of the liquid's concentration. One minimum so stands for the liquid's many arrangements. Bound waters may come off as it relaxes, which leaves more than 12 outer ones, and those further ones are subtracted at water's own chemical potential. The solute's conformation isn't searched again among the waters, so it may keep an inner hydrogen bond that they would really open. A free ligand, or an ion with only water's ligands, usually has the mean of two or three independent searches. Any CCSD(T) value with outer waters is ωB97M-V's, plus what CCSD(T) changes in the reaction without them, in which each proton is for this counted as H₃O⁺ less H₂O. There is none if a species has another form among the waters.", "free_energies": "All methods share the terms for nuclear motion: a rigid rotor with B3LYP-D4's unscaled harmonic vibrations, from differences of its forces, with Grimme's free-rotor entropy for modes under about 100 cm⁻¹. Small imaginary wavenumbers, which waters' nearly free turns often give, count as real. The terms include the spin's multiplicity and the symmetry number, which for a complex and its clusters is that of its donors on the nearest ideal polyhedron, halved if it's chiral and its ligand isn't. A linear complex has the whole molecule's, if that is larger. Other forms, conformers and orbital degeneracy aren't counted. Solutes are at 1 mol/L, and water is the pure liquid.", "energies": "Final energies are single points by PySCF, in the def2-TZVPD basis with density fitting, in SMD's continuum of water at 25 °C, with SMD18's radii for Br and I and at least 2 Å for each metal. Elements past Kr have def2's scalar-relativistic core potentials, and there is no other relativity, no spin–orbit coupling and no counterpoise correction. The second continuum is C-PCM, with 1.2 times the van der Waals radii (1.32 Å for H, and at least 2.4 Å for metals) and no surface tensions. The values in a vacuum are on the same structures. There most ions with two or more negative charges don't bind their last electrons, which only the basis holds in. Open shells are unrestricted. Several fillings of the centre's open shell were tried where its levels lie close.", "water": "With outer waters, a water molecule's chemical potential is the step from (H₂O)₁₂ to (H₂O)₁₃, by the means of about 16 searches of each. Without them, it's that of one molecule in the continuum, at 55.34 mol/L.", "properties": "Charges, spins and Wiberg's bond orders are of ωB97M-V's orbitals in SMD, in intrinsic atomic orbitals that are built on the free atoms' Hartree–Fock orbitals. The frontier levels are that calculation's too, where the lowest empty one is often a diffuse state, and the dipole is about the centre of mass.", "tests": "Of 464 species that were searched again with twice the starts, 13 came out over 14 kJ/mol lower with outer waters, which is 2.5 powers of ten in a constant, and 13 as much higher. The largest fall was 25 kJ/mol. Of 925 searches of outer waters on ions that had several, 1 ended over 25 kJ/mol above their middle one, or the lower of two. Such a stray is left out, but wouldn't be noticed in a complex with a ligand, which nearly always has only one. In 189 reactions with no outer waters, ωB97M-V/def2-QZVPPD was 2.9 kJ/mol from the main method on average (4.2% of their free energies' mean size). In 189 reactions with no outer waters, ωB97M-V by Psi4 was 0.9 kJ/mol from the main method on average (1.3% of their free energies' mean size).", "runs": "The runs below include those on rival forms, whose warnings needn't apply to the forms that are used."}, "results": [{"model": "with 12 outer waters", "equation": "[Ru(H₂O)₆]³⁺ + C₅H₇O₂⁻ ⇌ [Ru(C₅H₇O₂)(H₂O)₄]²⁺ + 2 H₂O", "known_error": "Against 553 binding constants that were measured, or follow from measured constants, ωB97M-V's values with 12 outer waters were 2.5 powers of ten off on average (50% of their mean size), with a mean error of +1.8. The other methods' average misses were: PBE0-D3(BJ) 3.3, r²SCAN-D4 2.9, CCSD(T) 2.5 (on 131). Between like-charged cases that differ only in the ion or the ligand, the 2741 changes were off by 67% of their measured mean size, and 92% of the 1754 of a power of ten or more had the right sign. Within one oxidation state, the 2708 changes were off by 67% of their measured mean size, and 92% of the 1736 of a power of ten or more had the right sign. The check of ωB97M-V, whose marks were 2 powers of ten, 50% and 85%, was missed. For the 172 with a ligand that we class, like this one, as binding by two donors, the mean error was +2.3, with a standard deviation of 1.8. For the 51 with this case's charges, the mean error was +0.3, with a standard deviation of 2.1. For the 27 with this ligand, the mean error was +2.8, with a standard deviation of 1.5. Too few have this ion to give an error for those.", "scatter": "Independent searches of one solute's outer waters scatter by about 6 kJ/mol, which here is a standard deviation of about 1.3 in the value.", "log₁₀ K of binding": {"ωB97M-V": 16.4, "PBE0-D3(BJ)": 18.0, "r²SCAN-D4": 18.7}, "agreement": "The 3 methods agree in sign, and span 2.3, or 14% of ωB97M-V's value. They share the structures and the model of the water, whose errors aren't in that spread."}, {"model": "with no outer waters", "equation": "[Ru(H₂O)₆]³⁺ + C₅H₇O₂⁻ ⇌ [Ru(C₅H₇O₂)(H₂O)₄]²⁺ + 2 H₂O", "known_error": "Against 553 binding constants that were measured, or follow from measured constants, ωB97M-V's values with no outer waters were 9.3 powers of ten off on average (185% of their mean size), with a mean error of +9.3. The other methods' average misses were: PBE0-D3(BJ) 10.0, r²SCAN-D4 10.1, LC-ωPBE-D3(BJ) 10.4, CCSD(T) 9.1 (on 188). Between like-charged cases that differ only in the ion or the ligand, the 2741 changes were off by 121% of their measured mean size, and 93% of the 1754 of a power of ten or more had the right sign. Within one oxidation state, the 2708 changes were off by 120% of their measured mean size, and 93% of the 1736 of a power of ten or more had the right sign. The check of ωB97M-V, whose marks were 2 powers of ten, 50% and 85%, was missed. For the 172 with a ligand that we class, like this one, as binding by two donors, the mean error was +9.8, with a standard deviation of 4.6. For the 51 with this case's charges, the mean error was +10.5, with a standard deviation of 5.4. For the 27 with this ligand, the mean error was +10.1, with a standard deviation of 3.0. Too few have this ion to give an error for those.", "log₁₀ K of binding": {"ωB97M-V": 29.1, "PBE0-D3(BJ)": 30.6, "r²SCAN-D4": 32.0, "LC-ωPBE-D3(BJ)": 29.4}, "agreement": "The 4 methods agree in sign, and span 2.9, or 10% of ωB97M-V's value. They share the structures and the model of the water, whose errors aren't in that spread.", "in_another_continuum": {"ωB97M-V in C-PCM": 40.2}}], "free_energy's_parts_kJ_per_mol": {"ωB97M-V energy in a vacuum": -1461.8, "ωB97M-V SMD solvation": 1317.0, "B3LYP-D4 nuclear motion, with spin and symmetry": -21.2, "total with no outer waters": -166.0, "ωB97M-V change to the model with outer waters": 72.2, "total with 12 outer waters": -93.8}, "species": [{"species": "[Ru(H₂O)₆]³⁺", "spin": "doublet", "spins_tried": ["doublet"], "ωB97M-V_⟨S²⟩": 0.752, "coordination_number": 6, "shape": "octahedral", "bonds_to_the_centre": [{"donor": "H₂O", "B3LYP-D4_lengths_Å": [2.025, 2.026, 2.033, 2.034, 2.084, 2.084], "ωB97M-V_bond_orders": [0.41, 0.41, 0.41, 0.41, 0.35, 0.35]}], "ωB97M-V_charges_e": {"Ru": 1.47, "H₂O, on average": 0.26}, "ωB97M-V_spin_on_the_centre": 0.92, "most_positive_proton": {"on": "O", "ωB97M-V_charge_e": 0.459, "B3LYP-D4_bond_length_Å": 0.975}, "ωB97M-V_levels_eV": {"highest filled": -10.667, "lowest empty": -1.834}, "ωB97M-V_dipole_D": 0.03, "ωB97M-V_SMD_solvation_energy_kJ_per_mol": -1990.6, "B3LYP-D4_zero_point_energy_kJ_per_mol": 409.2, "symmetry_number": 24, "searched": {"relaxations by the learned potential": 396, "constitutions ranked by DFT": 6, "forms that DFT began to relax": 10}, "its_clusters_with_outer_waters": [{"hydrogen_bonds_given_to_the_outer_waters": 12, "hydrogen_bonds_taken_from_them": 2, "ωB97M-V_charge_on_them_e": 0.99, "B3LYP-D4_bonds_to_the_centre_Å": {"H₂O": [2.018, 2.02, 2.039, 2.05, 2.105, 2.11]}, "ωB97M-V_chemical_potential_less_that_with_no_outer_waters_kJ_per_mol": -108.7}, {"hydrogen_bonds_given_to_the_outer_waters": 12, "hydrogen_bonds_taken_from_them": 2, "ωB97M-V_charge_on_them_e": 0.98, "B3LYP-D4_bonds_to_the_centre_Å": {"H₂O": [2.026, 2.027, 2.041, 2.057, 2.096, 2.103]}, "ωB97M-V_chemical_potential_less_that_with_no_outer_waters_kJ_per_mol": -104.3}, {"hydrogen_bonds_given_to_the_outer_waters": 12, "hydrogen_bonds_taken_from_them": 2, "ωB97M-V_charge_on_them_e": 1.02, "B3LYP-D4_bonds_to_the_centre_Å": {"H₂O": [2.021, 2.027, 2.031, 2.058, 2.094, 2.121]}, "ωB97M-V_chemical_potential_less_that_with_no_outer_waters_kJ_per_mol": -104.6}]}, {"species": "C₅H₇O₂⁻", "spin": "singlet", "ωB97M-V_most_negative_donor's_charge_e": -0.73, "ωB97M-V_levels_eV": {"highest filled": -7.917, "lowest empty": 1.159}, "ωB97M-V_dipole_D": 3.38, "ωB97M-V_SMD_solvation_energy_kJ_per_mol": -252.1, "B3LYP-D4_zero_point_energy_kJ_per_mol": 285.4, "symmetry_number": 1, "searched": {"relaxations by the learned potential": 176, "constitutions ranked by DFT": 1, "forms that DFT began to relax": 3}, "its_clusters_with_outer_waters": [{"hydrogen_bonds_given_to_the_outer_waters": 0, "hydrogen_bonds_taken_from_them": 6, "ωB97M-V_charge_on_them_e": -0.41, "ωB97M-V_chemical_potential_less_that_with_no_outer_waters_kJ_per_mol": -14.3}, {"hydrogen_bonds_given_to_the_outer_waters": 0, "hydrogen_bonds_taken_from_them": 5, "ωB97M-V_charge_on_them_e": -0.37, "ωB97M-V_chemical_potential_less_that_with_no_outer_waters_kJ_per_mol": -11.1}, {"hydrogen_bonds_given_to_the_outer_waters": 0, "hydrogen_bonds_taken_from_them": 5, "ωB97M-V_charge_on_them_e": -0.37, "ωB97M-V_chemical_potential_less_that_with_no_outer_waters_kJ_per_mol": -7.1}]}, {"species": "[Ru(C₅H₇O₂)(H₂O)₄]²⁺", "spin": "doublet", "spins_tried": ["doublet"], "ωB97M-V_⟨S²⟩": 0.754, "coordination_number": 6, "shape": "octahedral", "opposite_each_other": ["H₂O and H₂O", "H₂O and carbonyl O of C₅H₇O₂", "H₂O and carbonyl O of C₅H₇O₂"], "bonds_to_the_centre": [{"donor": "carbonyl O of C₅H₇O₂", "B3LYP-D4_lengths_Å": [1.971, 1.971], "ωB97M-V_bond_orders": [0.52, 0.52]}, {"donor": "H₂O", "B3LYP-D4_lengths_Å": [2.059, 2.06, 2.102, 2.103], "ωB97M-V_bond_orders": [0.37, 0.37, 0.31, 0.3]}], "ωB97M-V_charges_e": {"Ru": 1.39, "C₅H₇O₂": -0.28, "H₂O, on average": 0.22}, "ωB97M-V_spin_on_the_centre": 0.9, "most_positive_proton": {"on": "O", "ωB97M-V_charge_e": 0.452, "B3LYP-D4_bond_length_Å": 0.974}, "ωB97M-V_levels_eV": {"highest filled": -9.321, "lowest empty": -1.329}, "ωB97M-V_dipole_D": 11.15, "ωB97M-V_SMD_solvation_energy_kJ_per_mol": -864.0, "B3LYP-D4_zero_point_energy_kJ_per_mol": 565.1, "symmetry_number": 2, "searched": {"relaxations by the learned potential": 880, "constitutions ranked by DFT": 47, "forms that DFT began to relax": 12}, "B3LYP-D4_harmonic_wavenumbers_cm⁻¹": "51 74 82 95 112 130 144 151 163 166 170 180 185 202 212 240 248 273 288 319 395 399 421 436 446 487 518 526 532 554 568 665 675 711 753 763 780 827 833 957 974 1028 1032 1038 1048 1220 1306 1337 1360 1362 1419 1419 1430 1434 1555 1558 1596 1596 1598 1600 3039 3039 3115 3115 3167 3168 3230 3700 3704 3709 3712 3777 3780 3785 3785", "B3LYP-D4_atoms_Å": "Ru 0.000 0.000 0.000; C -1.333 1.454 -3.765; C -1.355 0.710 -2.464; O -0.243 0.737 -1.811; C -2.511 0.030 -2.048; C -2.639 -0.784 -0.911; C -3.910 -1.535 -0.649; O -1.711 -0.976 -0.035; H -2.300 1.408 -4.279; H -1.062 2.506 -3.578; H -0.551 1.026 -4.414; H -3.376 0.088 -2.707; H -4.306 -1.246 0.338; H -4.665 -1.342 -1.420; H -3.692 -2.615 -0.609; O -1.013 1.630 0.748; O 0.304 -0.722 1.952; O 1.816 1.053 0.117; O 0.972 -1.637 -0.784; H -1.337 1.546 1.662; H -0.556 2.488 0.685; H -0.436 -1.237 2.320; H 1.106 -1.256 2.091; H 2.618 0.515 0.240; H 1.996 1.646 -0.634; H 1.846 -1.462 -1.177; H 1.078 -2.396 -0.182", "its_clusters_with_outer_waters": [{"hydrogen_bonds_given_to_the_outer_waters": 8, "hydrogen_bonds_taken_from_them": 2, "ωB97M-V_charge_on_them_e": 0.63, "B3LYP-D4_bonds_to_the_centre_Å": {"carbonyl O of C₅H₇O₂": [2.003, 2.007], "H₂O": [2.031, 2.033, 2.06, 2.095]}, "ωB97M-V_chemical_potential_less_that_with_no_outer_waters_kJ_per_mol": -62.6}], "the_first_cluster's_B3LYP-D4_atoms_Å": "Ru 0.000 0.000 0.000; C -1.648 1.881 -3.492; C -1.587 1.056 -2.240; O -0.421 0.989 -1.695; C -2.743 0.430 -1.748; C -2.853 -0.368 -0.598; C -4.177 -0.959 -0.209; O -1.881 -0.658 0.197; H -2.654 1.896 -3.928; H -1.332 2.912 -3.262; H -0.933 1.479 -4.227; H -3.656 0.578 -2.323; H -4.463 -0.579 0.785; H -4.965 -0.716 -0.932; H -4.077 -2.052 -0.123; O -0.508 1.644 1.082; O 0.505 -1.040 1.705; O 1.978 0.686 -0.066; O 0.429 -1.666 -1.080; H -0.722 1.493 2.044; H 0.044 2.475 0.957; H -0.252 -1.207 2.315; H 1.308 -0.761 2.227; H 2.691 -0.007 -0.133; H 2.133 1.362 -0.769; H 1.203 -1.603 -1.717; H 0.550 -2.497 -0.524; O 3.861 -1.211 -0.253; H 3.683 -1.886 0.450; H 4.777 -0.922 -0.125; O 0.885 3.808 0.522; H 1.646 3.960 1.103; H 1.271 3.553 -0.347; O 1.714 2.660 -1.867; H 0.901 2.168 -2.120; H 2.169 2.901 -2.688; O 1.282 -6.049 -1.016; H 1.354 -6.855 -0.480; H 2.106 -6.024 -1.528; O 3.121 -2.897 1.759; H 2.984 -2.200 2.438; H 3.759 -3.520 2.140; O 1.195 0.623 5.119; H 1.512 1.477 5.452; H 0.361 0.828 4.634; O 2.650 -0.506 3.155; H 3.222 0.168 2.756; H 2.213 -0.067 3.935; O 2.549 -1.474 -2.629; H 2.741 -2.282 -3.130; H 3.189 -1.466 -1.880; O 0.813 -3.780 0.450; H 1.023 -4.603 -0.054; H 1.632 -3.541 0.943; O -1.914 -1.540 2.830; H -2.177 -1.307 1.914; H -1.715 -2.509 2.788; O -1.116 1.016 3.625; H -1.813 1.545 4.044; H -1.491 0.113 3.517; O -1.174 -4.134 2.361; H -0.453 -4.035 1.691; H -0.769 -4.618 3.096"}], "run_times": ["a search by a learned potential (OrbMol-v2, with a cheap continuum), with single points by B3LYP-D4 in C-PCM water in PySCF, 4 runs (3 to 19 atoms): 18 to 195 s each on 8 vCPUs (AMD EPYC).", "relaxation of the likeliest forms by B3LYP-D4 in C-PCM water, in PySCF, 2 runs (19 atoms): 747 to 863 s each on 8 vCPUs (AMD EPYC).", "a search by a learned potential (OrbMol-v2, with a cheap continuum), with single points and forces by B3LYP-D4 in C-PCM water in PySCF (19 atoms): 160 s on 8 vCPUs (Intel Xeon).", "relaxation of the likeliest forms by B3LYP-D4 in C-PCM water, in PySCF, 2 runs (3 to 14 atoms): 17 to 129 s each on 4 vCPUs (AMD EPYC).", "vibrations by B3LYP-D4 in C-PCM water, in PySCF, 2 runs (3 to 14 atoms): 5 to 218 s each on 4 vCPUs (AMD EPYC).", "def2-TZVPD single points in PySCF, in four functionals in SMD water, and in ωB97M-V also in C-PCM and a vacuum, 9 runs (3 to 27 atoms): 11 to 1,803 s each on 4 vCPUs (AMD EPYC, Intel Xeon).", "vibrations by B3LYP-D4 in C-PCM water, in PySCF, 2 runs (19 to 27 atoms): 388 to 1,562 s each on 16 vCPUs (AMD EPYC).", "a search of outer waters by a learned potential (OrbMol-v2, with a cheap continuum), 7 runs (50 to 63 atoms): 809 to 1,204 s each on 32 vCPUs (AMD EPYC).", "relaxation with outer waters by B3LYP-D4 in C-PCM water, in PySCF, 6 runs (50 to 55 atoms): 524 to 1,447 s each on 16 vCPUs (AMD EPYC, Intel Xeon).", "vibrations with outer waters by B3LYP-D4 in C-PCM water, in PySCF, 20 runs (50 to 63 atoms): 952 to 2,424 s each on 32 vCPUs (AMD EPYC, Intel Xeon).", "def2-TZVPD single points in PySCF, in three functionals in SMD water, 6 runs (50 to 55 atoms): 1,127 to 2,246 s each on 16 vCPUs (AMD EPYC).", "a search by a learned potential (OrbMol-v2, with a cheap continuum), with single points by B3LYP-D4 in C-PCM water in PySCF, 2 runs (33 atoms): 397 to 502 s each on 16 vCPUs (Intel Xeon).", "relaxation of the likeliest forms by B3LYP-D4 in C-PCM water, in PySCF, 2 runs (30 atoms): 1,470 to 1,574 s each on 16 vCPUs (AMD EPYC, Intel Xeon).", "a search by a learned potential (OrbMol-v2, with a cheap continuum), with single points and forces by B3LYP-D4 in C-PCM water in PySCF, 2 runs (30 atoms): 679 to 778 s each on 16 vCPUs (AMD EPYC, Intel Xeon).", "relaxation with outer waters by B3LYP-D4 in C-PCM water, in PySCF (63 atoms): 1,944 s on 32 vCPUs (AMD EPYC).", "def2-TZVPD single points in PySCF, in three functionals in SMD water (63 atoms): 1,295 s on 32 vCPUs (AMD EPYC)."]}